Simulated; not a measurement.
{"formula": "TlGaBr4", "space_group": "P2_1/c", "property": "refractive index and optical absorption", "method": {"name": "r²SCAN+rVV10 by independent particles, moved to HSE06's gap, without excitons, local fields, phonons or spin–orbit coupling", "program": "dft", "known_error": "In our tests on 54 crystals with direct gaps over 1.2 eV, it missed the refractive index measured below the gap by 3% on average, while Abbe numbers were about a quarter too high, and absorption near the edge was often only half the measured."}, "notes": ["If p, d or f levels of Tl form a band edge, spin–orbit coupling mixes them, which can brighten a weak or forbidden transition, though not one that parity forbids, and can shrink the spread between polarisations.", "The onsets share the error of HSE06's gap. In our tests on ten halides of Tl or Pb, HSE06 without spin–orbit coupling missed the measured gap by 0.3 eV on average, either way.", "In our tests on five halides of Tl or Pb, HSE06's gap with the coupling was 0.4 to 1.0 eV narrower than the measured one.", "The remaining notes are on the crystal's structure and ground state.", "Without spin–orbit coupling, the gap in r²SCAN+rVV10 of a halide of Tl or Pb is typically about 10% too narrow.", "With spin–orbit coupling a gap in r²SCAN+rVV10 is usually too narrow, so it needn't be nearer the real one than the gap without."], "caution": "Some of these results are doubtful; see the notes after them.", "values": {"refractive_index_at_long_wavelengths": 1.96, "electronic_permittivity": 3.82, "refractive_index_at_589_nm": 2.01, "refractive_index_at_589_nm_by_polarisation": {"along b": 2.0, "at 19° from c": 2.01, "at 38° from a": 2.02}, "birefringence_at_long_wavelengths": 0.025, "birefringence_at_589_nm": 0.028, "abbe_number": 25, "onset_of_direct_absorption_at_1_per_μm_eV": 4.77, "onset_above_band_gap_eV": 0.16, "onset_of_direct_absorption_at_10_per_μm_eV": 5.06, "direct_absorption_at_589_nm_per_μm": 0, "efficiency_of_an_ideal_solar_cell_0.5_μm_thick_by_direct_absorption_percent": 0.0}, "structure": {"cell": {"a": 12.265, "b": 10.747, "c": 12.535, "beta": 108.68}, "sites": [["Tl", "4e", 0.2012, 0.1386, 0.1239], ["Tl", "4e", 0.2924, 0.6492, 0.9808], ["Ga", "4e", 0.0179, 0.1423, 0.79], ["Ga", "4e", 0.4998, 0.578, 0.773], ["Br", "4e", -0.0003, 0.6232, 0.9003], ["Br", "4e", 0.0827, 0.5431, 0.3877], ["Br", "4e", 0.1516, 0.2023, 0.3758], ["Br", "4e", 0.1644, 0.685, 0.6957], ["Br", "4e", 0.3043, 0.0483, 0.6976], ["Br", "4e", 0.3964, 0.5747, 0.5806], ["Br", "4e", 0.4251, 0.0803, 0.3613], ["Br", "4e", 0.4792, 0.737, 0.3609]], "relaxed_in": "r²SCAN+rVV10", "starting_structure": "a calculated one from the Materials Project"}, "ground_state": {"method": "r²SCAN+rVV10", "program": "dft", "energy_above_hull_meV_per_atom": 0, "magnetic_order": "none"}, "notes_on_the_results": {"notes": ["Every transition is moved up by 0.69 eV, which makes the least direct gap 4.69 eV, as in HSE06. The band gap in HSE06 is 4.61 eV, and without phonons nothing is absorbed between the two.", "The transition across r²SCAN+rVV10's least direct gap, at Γ, is weak: its Kane energy 2|p|²/m is 0.09 eV, as a mean over polarisations. The first transition at that point whose mean Kane energy is 1 eV or more lies 0.40 eV higher.", "Some polarisation reaches 1 per μm at 4.72 eV, and at 4.84 eV all of them do, a spread of 0.12 eV. The first polarisation lies at 17° from c and the last nearly perpendicular to the ab plane, 45° apart.", "Up to 12 eV, the mean ε₂, smoothed by 0.1 eV, has peaks of 6.4 at 6.5 eV and 3.8 at 10.7 eV.", "Spin–orbit coupling, which is left out, narrows the least direct gap by 0.14 eV, and may move the onsets by as much.", "The remaining notes are on the crystal's structure and ground state.", "The ground state's band edges weren't searched for again with spin–orbit coupling, so its gap with that may be too wide."]}, "run_times": {"this_property": ["HSE06 single point with band energies (48 atoms, 4 k-points, bands at 5 k-points): 65 s on 32 vCPUs (AMD EPYC).", "r²SCAN+rVV10 single point with independent-particle optics (48 atoms, 18 k-points, 484 bands, k·p interpolation between the k-points): 1.9 min on 16 vCPUs (AMD EPYC).", "r²SCAN+rVV10 single point with independent-particle optics (48 atoms, 18 k-points, 1 k-point for the optics, 126 empty bands): 79 s on 16 vCPUs (AMD EPYC).", "Together these used 87 vCPU-minutes."]}}